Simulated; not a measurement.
{"formula": "Mg2HgZnS4", "space_group": "I-42m", "property": "effective masses", "method": {"name": "r²SCAN without spin–orbit coupling or phonons, as the bare bands' conductivity masses, averaged over each edge's carriers at 300 K", "program": "The DFT code and BoltzTraP2 26.3.1", "known_error": "In our tests against HSE06 with spin–orbit coupling, r²SCAN's mean masses were 8% off for the electrons of 12 semiconductors and 13% off for the holes of nine, which were mostly too light."}, "notes": ["A carrier's mass is the harmonic mean over directions.", "The distance to the next band is the least at one k-point, among the states within 0.1 eV of the edge.", "Spin–orbit coupling on its heavy atoms can change the masses markedly.", "Spin–orbit coupling splits a degenerate valence top, and can make the holes' density-of-states mass lighter.", "The remaining notes are on the crystal's structure and ground state.", "The gap in r²SCAN is typically 20 to 30% too narrow, by our tests."], "values": {"electron_mass_mₑ": 0.24, "electron_masses_by_direction_mₑ": {"in the ab plane": 0.22, "along c": 0.28}, "electron_density_of_states_mass_mₑ": 0.23, "effective_density_of_conduction_states_at_300_K_per_cm3": 2.8e+18, "conduction_bottom_at": "Γ", "distance_to_the_next_conduction_band_eV": 1.81, "hole_mass_mₑ": 1.1, "hole_masses_by_direction_mₑ": {"in the ab plane": 0.99, "along c": 1.3}, "hole_density_of_states_mass_mₑ": 2.3, "effective_density_of_valence_states_at_300_K_per_cm3": 8.7e+19, "valence_top_at": "Γ", "distance_to_the_next_valence_band_eV": 0.0}, "structure": {"cell": {"a": 5.691, "c": 11.156}, "sites": [["Mg", "4d", 0, 0.5, 0.25], ["Hg", "2a", 0, 0, 0], ["Zn", "2b", 0, 0, 0.5], ["S", "8i", 0.2325, 0.2325, 0.3741]], "relaxed_in": "r²SCAN", "starting_structure": "a calculated one from the Alexandria database"}, "ground_state": {"method": "r²SCAN", "program": "dft", "energy_above_hull_meV_per_atom": 29, "magnetic_order": "none"}, "notes_on_the_results": {"notes": ["Two bands meet at the valence top."]}, "run_times": {"this_property": ["r²SCAN single point with band energies, 2 runs (8 atoms, 75 k-points): 10 s (bands at 38 k-points) and 22 s (bands at 154 k-points) on 4 vCPUs (AMD EPYC).", "r²SCAN single point with band energies, 4 runs (8 atoms, 75 k-points): from 10 s (bands at 179 k-points) to 21 s (bands at 320 k-points) on 16 vCPUs, summing to 58 s.", "BoltzTraP2, band interpolation and Boltzmann transport (8 atoms, 4 bands, 592 irreducible k-points): 11 s on 4 vCPUs (AMD EPYC).", "Together these used 18 vCPU-minutes."]}}